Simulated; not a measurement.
{"formula": "V4O5F7", "space_group": "P1", "property": "magnetic ground state among collinear orders", "method": {"name": "r²SCAN+U (U = 1 eV on V)", "program": "dft", "known_error": "On oxides and halides with a U in our tests, it told rightly whether a magnet has a net moment or is an antiferromagnet in 158 of 184, missed measured ordered moments by 0.3 μB on average, and gave an order to 10 of 11 that really have none. Its competing phases and elements may have used any of our builds. Put on one zero, their energies agreed within 0.13 meV per atom in nine of ten, but about one magnetic run in fifty ended in another state."}, "notes": ["The moments are spins alone, and a site's is that within a sphere whose radius is about 0.4 of its atom's shortest bond.", "A label such as V1 counts that element's sites, in the structure's order.", "In our tests on five chlorides and bromides, the gap in r²SCAN with a U was up to 1.5 eV too narrow. We have tested no fluoride, whose gap may be several eV too narrow.", "A U can give moments to a compound with one d electron that really has none, as it does the metal SrVO₃, and VO₂, whose ions really pair."], "caution": "Some of these results are doubtful; see the notes after them.", "structure": {"cell": {"a": 5.125, "b": 5.328, "c": 7.307, "alpha": 87.17, "beta": 89.88, "gamma": 89.87}, "sites": [["V", "1a", 0, 0, 0], ["V", "1a", -0.0008, 0.0667, 0.5123], ["V", "1a", 0.49, 0.492, 0.0159], ["V", "1a", 0.5014, 0.5771, 0.5255], ["O", "1a", 0.2426, 0.818, 0.9597], ["O", "1a", 0.2401, 0.2462, 0.5539], ["O", "1a", 0.5522, 0.543, 0.748], ["O", "1a", 0.6691, 0.2449, 0.0458], ["O", "1a", 0.6722, 0.8219, 0.4626], ["F", "1a", 0.0607, 0.0382, 0.2559], ["F", "1a", 0.1653, 0.3234, 0.9561], ["F", "1a", 0.1728, 0.7406, 0.5505], ["F", "1a", 0.3682, 0.5307, 0.2641], ["F", "1a", 0.7419, 0.329, 0.4532], ["F", "1a", 0.7473, 0.7435, 0.0671], ["F", "1a", 0.8544, 0.0291, 0.7557]], "relaxed_in": "r²SCAN+U (U = 1 eV on V)", "starting_structure": "a calculated one from the Materials Project"}, "values": {"magnetic_order": "antiferromagnetic", "kind_of_order_is_decided_in_this_method": false, "net_moment_μB_per_formula_unit": 0.0, "site_moments_μB": {"V1": [0.74, -0.74], "V2": [0.74, -0.74], "V3": [0.72, -0.72], "O1": [0.13, -0.13], "O2": [0.13, -0.13], "O4": [0.13, -0.13]}, "list_of_orders": [{"order": "the ground state's order (spins opposed in all of the V1–V2 pairs at 3.56 Å, all of the V1–V3 pairs at 3.64 Å, none at 3.69 Å, all at 3.76 Å and none of the V1–V2 pairs at 3.78 Å)", "energy_meV_per_magnetic_atom": -3.4}, {"order": "spins opposed in all of the V1–V2 pairs at 3.56 Å, all of the V1–V3 pairs at 3.64 Å, none at 3.69 Å, all at 3.76 Å and all of the V1–V2 pairs at 3.78 Å", "energy_meV_per_magnetic_atom": -3.2}, {"order": "spins opposed in all of the V1–V2 pairs at 3.56 Å, all of the V1–V3 pairs at 3.64 Å, all at 3.69 Å, all at 3.76 Å and all of the V1–V2 pairs at 3.78 Å", "energy_meV_per_magnetic_atom": -3.2}, {"order": "parallel spins", "energy_meV_per_magnetic_atom": 0}]}, "ground_state": {"method": "r²SCAN+U", "program": "dft", "energy_above_hull_meV_per_atom": 30}, "notes_on_the_results": {"notes": ["By their coarse meshes of k-points, the list's energies can be several meV off.", "Another structure of this formula, one from the Materials Project in space group P1 too but with its atoms arranged differently, lies 24 meV per atom below the crystal.", "The magnetic order is undecided, since the lowest states are too close to rank with confidence. One of them has a net moment of 1.0 μB per formula unit, and the values are for another. Spins are opposed in all of the V1–V2 pairs at 3.56 Å and in all of the V1–V3 pairs at 3.64 Å. The spins form (111) layers 1.4 to 1.9 Å apart, two up and two down. The pairs that F bridges at over 140° are V–F–V at 3.77 Å (154 to 161°), half opposed.", "This is the lowest state found from 33 collinear starts. The list's distances and energies, per magnetic atom, are from rougher runs with fewer k-points, on the structure relaxed from parallel spins. With the full k-points, and relaxed only where that promised a gain, this state lies 3.4 meV per magnetic atom below parallel spins. Relaxing this order promised next to no gain, so its structure is the one to which the parallel start relaxed. The gap depends on the order: in r²SCAN+U and on the same k-points, another state, with a net moment of 1.0 μB per formula unit, has a gap that is 0.08 eV narrower. The list leaves out further states, from −3.0 up. The atoms that count as magnetic here are 3/4 of the V.", "The electrons with a U may settle in several states, and this is the lowest that a search found in this cell."]}}